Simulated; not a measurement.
{"formula": "Ba2Pt4InSb3", "space_group": "P-4m2", "property": "relaxed structure and formation energy", "method": {"name": "r²SCAN", "program": "our DFT code", "known_error": "On compounds other than oxides and halides in our tests, it missed measured formation enthalpies by 0.06 eV per atom and volumes by 1.6% on average. Its competing phases and elements may have used any of our builds. Put on one zero, their energies agreed within 0.13 meV per atom in nine of ten, but about one magnetic run in fifty ended in another state."}, "notes": ["A learned potential took the relaxation's first steps, and DFT finished it. No distortion of lower symmetry was looked for, except any that an order of spins or orbitals brings, so the crystal may be unstable against one.", "The values with spin–orbit coupling rest on a further run, with no atom moved. All the others leave it out. In our tests on six compounds, our DFT code and VASP differed by 0.01 eV per atom on average in the coupling's effect on the formation energy.", "The hull is built from a list of measured and predicted phases of these elements, in the same method. Most of those were relaxed by a learned potential and then loosely by DFT, which in a few left the potential's cell as it was.", "In our tests the cohesive energies of 22 transition metals missed by 0.4 eV per atom on average, and a compound carries its elements' errors in proportion.", "The states at the Fermi level are averaged over about 0.1 eV.", "A label such as Pt1 counts that element's sites, in the structure's order.", "Our list of phases has no other structure of this formula, so none was compared."], "structure": {"cell": {"a": 4.755, "c": 10.704}, "sites": [["Ba", "2g", 0, 0.5, 0.2447], ["Pt", "1a", 0, 0, 0], ["Pt", "1b", 0.5, 0.5, 0], ["Pt", "2g", 0, 0.5, 0.6248], ["In", "1c", 0.5, 0.5, 0.5], ["Sb", "1d", 0, 0, 0.5], ["Sb", "2g", 0, 0.5, 0.8777]], "relaxed_in": "r²SCAN", "before_relaxation": {"source": "a calculated one from the Alexandria database", "space_group": "P-4m2", "cell": {"a": 4.781, "c": 10.819}, "sites": [["Ba", "2g", 0, 0.5, 0.2438], ["Pt", "1a", 0, 0, 0], ["Pt", "1b", 0.5, 0.5, 0], ["Pt", "2g", 0, 0.5, 0.6263], ["In", "1c", 0.5, 0.5, 0.5], ["Sb", "1d", 0, 0, 0.5], ["Sb", "2g", 0, 0.5, 0.877]]}}, "values": {"formation_energy_eV_per_atom": -0.887, "energy_above_hull_meV_per_atom": 15, "cohesive_energy_eV_per_atom": 4.57, "band_gap_eV": 0.0, "states_at_fermi_level_per_eV_per_atom": 0.54, "unenhanced_sommerfeld_coefficient_mJ_per_K2_per_mol_of_atoms": 1.28, "density_g_per_cm3": 10.53, "volume_Å3_per_atom": 24.2, "magnetic_order": "none", "formation_energy_with_spin_orbit_eV_per_atom": -0.855, "band_gap_with_spin_orbit_eV": 0.0, "states_at_fermi_level_with_spin_orbit_per_eV_per_atom": 0.52, "dimensions_of_bonding": 3, "is_polar": false, "nearest_neighbours_Å": {"Pt–Sb": 2.71, "Pt–In": 2.73, "Ba–Pt": 3.54}, "neighbours": {"Ba": "8 Pt (4 at 3.54 and 4 at 3.64 Å), 6 Sb (4 at 3.61 and 2 at 3.62 Å) and 2 In at 3.62 Å [1 more Sb at 3.93 Å]", "Pt1 and Pt2": "4 Sb at 2.71 Å, 4 Pt at 3.36 Å and 4 Ba at 3.54 Å", "Pt3": "3 Sb (1 at 2.71 and 2 at 2.73 Å), 2 In at 2.73 Å and 4 Ba at 3.64 Å", "In": "4 Pt at 2.73 Å, 4 Sb at 3.36 Å and 4 Ba at 3.62 Å", "Sb1": "4 Pt at 2.73 Å, 4 In at 3.36 Å and 4 Ba at 3.62 Å", "Sb2": "5 Pt at 2.71 Å and 4 Ba at 3.61 Å [1 more Ba at 3.93 Å]"}, "lowest_mixture_of_other_formulas": [{"formula": "BaPt2Sb2", "space_group": "C2/m", "share_of_atoms": 0.5, "formation_energy_eV_per_atom": -0.897, "structure_is_from": "our own calculations"}, {"formula": "BaPtSb", "space_group": "P-6m2", "share_of_atoms": 0.3, "formation_energy_eV_per_atom": -1.094, "structure_is_from": "the Materials Project"}, {"formula": "PtIn", "space_group": "P6_3/mmc", "share_of_atoms": 0.2, "formation_energy_eV_per_atom": -0.626, "structure_is_from": "OQMD"}], "energy_above_that_mixture_meV_per_atom": 15}, "notes_on_the_results": {"notes": ["The formation energy is relative to bcc Ba, fcc Pt, tetragonal In and rhombohedral Sb.", "The relaxed crystal is itself among the listed phases, one from Alexandria.", "No lower state came from starting with parallel or opposed spins."]}, "run_times": {"relaxation_and_ground_state": ["The learned potential PET-MAD, first guess at the structure, which DFT may not use (10 atoms): 15 s on 4 vCPUs (AMD EPYC).", "Our DFT code, r²SCAN single point, 8 runs: from 14 s (10 atoms, 128 k-points, light settings) to 45 s (20 atoms, 64 k-points, spin-polarised, light settings) on 4 vCPUs (AMD EPYC), summing to 3.2 min.", "Our DFT code, r²SCAN single point (20 atoms, 64 k-points, spin-polarised, light settings): 19 s on 16 vCPUs (AMD EPYC).", "Our DFT code, r²SCAN relaxation (10 atoms, 192 k-points, 5 steps): 11 s on 16 vCPUs (AMD EPYC).", "Our DFT code, r²SCAN single point with band energies (10 atoms, 192 k-points, bands at 111 k-points): 16 s on 16 vCPUs (AMD EPYC).", "Our DFT code, r²SCAN single point with density of states (10 atoms, 72 k-points, 576-point k-mesh for the density of states): 27 s on 4 vCPUs (AMD EPYC).", "Our DFT code, r²SCAN+SOC single point with density of states (10 atoms, 72 k-points, 576-point k-mesh for the density of states): 28 s on 16 vCPUs (AMD EPYC).", "Together these used 35 vCPU-minutes."]}}